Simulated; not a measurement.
{"title": "The residual resistivity of Al (fcc) with Zn on sites of Al, 12.0 for each 100 of all its sites", "composition, at.%": {"Al": 88.0, "Zn": 12.0}, "the perfect crystal": "Al (fcc), Fm-3m (225)", "series": ["The residual resistivity of Al (fcc) with Zn on sites of Al", "The residual resistivity of Al (fcc) with defects, about 12 for each 100 of all the crystal's sites", "The residual resistivity of metals with Zn on sites of the host, about 12 for each 100 of all the crystal's sites"], "method": "The Kubo–Greenwood formula, summed by our own script on the levels and velocities of plane-wave PAW DFT in VASP 6.6.1, in r²SCAN, PBEsol and LDA, all on structures that PBEsol relaxed at 400 eV on 2×2×2 k-points. Each method has one self-consistent run on each cell, on 8 other inequivalent k-points, at 400 eV, with a Gaussian smearing of 0.1 eV and the PBE PAW datasets Al and Zn. The runs have no spin, and no moments were tried. A periodic cell conducts perfectly by itself, so each one's conductivity, as a mean over directions, was summed with an added scattering rate η of 0.1 to 0.5 eV (a Lorentzian's half width), and fitted to 1/(ρ + aη) + cη. The result is the cells' mean ρ, and the extrapolation is our own. The atoms are at rest, so it leaves out phonons, as well as grain boundaries, surfaces, spin–orbit coupling and localisation beyond the cell.", "structures found by": "Three supercells of different shapes each had 208 Al sites. In each, 25 random Al atoms were replaced by Zn. Each cell was shaken and relaxed on the learned potential PET-MAD, and PBEsol then relaxed its atoms and its cell. The disorder is frozen in, and wasn't annealed. We didn't calculate whether the crystal would hold so much, or would hold it in this form, so a real film may instead have other defects, clusters or a second phase.", "our tests": "We compared about 680 of our results with about 3 defects for each 100 sites, in PBEsol, with the dilute limit by another method and program, which they needn't match exactly. In hosts with ample carriers, about 530 defects with no spin gave a median of 0.99 times that limit, with four fifths between 0.78 and 1.22 times, and all between 0.3 and 2.5. Another 70 weak scatterers, whose limit is under 5 µΩ·cm, gave 0.8 to 2.3 times, and 34 that were run with spin 0.2 to 1.9. In semimetals and other hosts with few carriers, 46 gave 0.1 to 3.3 times. That leaves out the cases that we call unresolved and ten whose guests lay in another place, and no larger amount was compared. The functionals share these errors, so their spread is no bound on them.", "lab check": "This method narrowly passed its lab check on crystals. r²SCAN (or PBEsol, for three with moments) was off by a factor of 1.32 on average, where our limit for passing is 1.35, against the measured residual resistivities of 21 crystals with 2 to 26% of vacancies or solutes. It gave 0.6 to 1.3 times the measured value, but 3.5 times for one nitride whose perfect crystal is unstable. It put in the right order all ten pairs that differ only in amount, and whose measured values differ by over 20%. None had interstitials or exchanged atoms, and none was of NiAl, TiN, Ru, Mo, Rh or Ir.", "results": {"r²SCAN": {"the residual resistivity, in µΩ·cm": 2.0, "the same from each cell alone, µΩ·cm": [2.0, 2.3, 1.6], "the same from η of 0.2 to 0.6 eV, µΩ·cm": 2.3, "the same for the perfect crystal, which should give zero, µΩ·cm": 0.0, "states at the Fermi level, per eV and atom": 0.33, "the perfect crystal's states there": 0.41}, "PBEsol": {"the residual resistivity, in µΩ·cm": 1.9, "the same from each cell alone, µΩ·cm": [2.1, 2.2, 1.6], "the same from η of 0.2 to 0.6 eV, µΩ·cm": 2.3, "the same for the perfect crystal, which should give zero, µΩ·cm": 0.1, "states at the Fermi level, per eV and atom": 0.37, "the perfect crystal's states there": 0.43}, "LDA": {"the residual resistivity, in µΩ·cm": 1.9, "the same from each cell alone, µΩ·cm": [2.1, 2.1, 1.5], "the same from η of 0.2 to 0.6 eV, µΩ·cm": 2.2, "the same for the perfect crystal, which should give zero, µΩ·cm": 0.1, "states at the Fermi level, per eV and atom": 0.37, "the perfect crystal's states there": 0.42}}, "the methods' range, as % of their mean": 5, "the resistivity over the number of defects for each 100 of all the sites, µΩ·cm": {"r²SCAN": 0.17, "PBEsol": 0.16, "LDA": 0.16}, "each element's rough share of the states at the Fermi level within the atoms' spheres, in r²SCAN, %": {"Al": 79, "Zn": 21}, "the relaxed cells, in PBEsol": {"density, g/cm³": 3.28, "the perfect crystal's density, g/cm³": 2.76, "swelling over the perfect crystal with as many sites, % by volume (unsure by 0.5 points or more)": -1.2, "the largest principal strain of any cell against the perfect crystal, at equal volumes, % (unsure by up to 2 points)": 0.9, "rms move of the atoms from their sites, Å": 0.02, "shortest and typical distance from an atom of the first element to the nearest of the second, Å": {"Zn–Zn": [2.77, 2.82], "Zn–Al": [2.77, 2.8], "Al–Al": [2.78, 2.82]}}, "the first cell": {"vectors, Å": [[4.028, -10.018, 10.019], [3.986, -7.992, -11.983], [13.999, 5.99, 0.019]], "atoms, Å": [["Al", 17.99, -4.0, -9.96], ["Al", 18.01, -6.0, -7.95], ["Al", 18.01, -8.0, -5.95], ["Al", 16.02, -12.02, -3.97], ["Al", 18.01, -10.01, -3.95], ["Al", 20.01, -8.01, -3.95], ["Al", 18.0, -12.02, -1.95], ["Al", 11.99, -6.0, -9.98], ["Al", 13.96, -3.99, -9.98], ["Al", 15.99, -2.0, -9.98], ["Al", 10.0, -10.0, -7.97], ["Al", 11.99, -8.01, -7.98], ["Al", 13.99, -6.0, -7.98], ["Al", 15.99, -4.0, -7.97], ["Al", 10.01, -12.0, -5.97], ["Al", 12.0, -10.01, -5.96], ["Al", 14.0, -8.01, -5.97], ["Al", 16.0, -6.01, -5.97], ["Al", 18.02, -4.01, -5.97], ["Al", 10.02, -14.01, -3.96], ["Al", 12.01, -12.01, -3.95], ["Al", 14.01, -10.01, -3.96], ["Al", 16.0, -8.01, -3.95], ["Al", 18.0, -6.01, -3.96], ["Al", 10.03, -16.01, -1.94], ["Al", 12.01, -14.02, -1.93], ["Al", 14.03, -12.02, -1.95], ["Al", 16.01, -10.02, -1.95], ["Al", 18.01, -8.01, -1.95], ["Al", 18.01, -10.02, 0.04], ["Al", 20.01, -8.02, 0.04], ["Al", 6.0, -8.0, -9.97], ["Al", 10.02, -3.99, -9.97], ["Al", 7.98, -8.0, -7.98], ["Al", 9.99, -6.0, -7.98], ["Al", 13.97, -2.01, -7.99], ["Al", 16.0, -0.01, -7.96], ["Al", 7.97, -10.01, -5.99], ["Al", 9.99, -8.0, -5.97], ["Al", 11.99, -6.0, -5.98], ["Al", 13.98, -4.01, -5.98], ["Al", 15.99, -2.02, -5.97], ["Al", 8.0, -12.0, -3.97], ["Al", 9.99, -10.01, -3.97], ["Al", 12.0, -8.0, -3.97], ["Al", 14.0, -6.01, -3.97], ["Al", 16.0, -4.01, -3.97], ["Al", 8.02, -14.01, -1.96], ["Al", 10.01, -12.01, -1.95], ["Al", 12.01, -10.01, -1.96], ["Al", 14.01, -8.0, -1.96], ["Al", 18.0, -4.01, -1.96], ["Al", 8.02, -16.01, 0.03], ["Al", 12.01, -12.02, 0.04], ["Al", 14.01, -10.02, 0.05], ["Al", 16.01, -8.01, 0.04], ["Al", 18.0, -6.02, 0.04], ["Al", 14.03, -12.02, 2.04], ["Al", 16.01, -10.02, 2.04], ["Al", 18.02, -8.02, 2.05], ["Al", 4.01, -8.0, -7.98], ["Al", 6.0, -6.0, -7.99], ["Al", 7.99, -4.01, -7.99], ["Al", 7.98, -6.01, -5.96], ["Al", 9.99, -4.01, -5.98], ["Al", 11.98, -2.0, -5.97], ["Al", 14.0, 0.0, -5.98], ["Al", 6.01, -10.01, -3.98], ["Al", 7.98, -8.01, -3.98], ["Al", 10.0, -6.0, -3.97], ["Al", 11.99, -4.0, -3.96], ["Al", 13.99, -2.01, -3.97], ["Al", 16.0, 0.0, -3.98], ["Al", 6.02, -11.99, -1.97], ["Al", 10.0, -8.01, -1.98], ["Al", 11.99, -6.0, -1.97], ["Al", 14.01, -4.02, -1.97], ["Al", 16.01, -2.0, -1.97], ["Al", 8.02, -12.01, 0.03], ["Al", 10.01, -10.01, 0.03], ["Al", 12.01, -8.01, 0.04], ["Al", 14.01, -6.01, 0.04], ["Al", 16.01, -4.01, 0.03], ["Al", 8.02, -14.02, 2.03], ["Al", 10.02, -12.03, 2.04], ["Al", 12.02, -10.02, 2.06], ["Al", 14.01, -8.02, 2.06], ["Al", 16.01, -6.02, 2.05], ["Al", 18.01, -4.01, 2.03], ["Al", 16.01, -8.03, 4.04], ["Al", 18.02, -6.02, 4.04], ["Al", 4.01, -6.01, -5.98], ["Al", 6.0, -4.01, -5.97], ["Al", 8.0, -2.0, -5.98], ["Al", 4.02, -8.0, -4.0], ["Al", 7.99, -4.0, -3.95], ["Al", 9.98, -2.0, -3.96], ["Al", 11.98, -0.01, -3.98], ["Al", 14.0, 1.99, -3.99], ["Al", 6.0, -8.01, -1.98], ["Al", 7.99, -6.0, -1.99], ["Al", 11.98, -2.01, -1.97], ["Al", 14.0, -0.01, -1.98], ["Al", 6.01, -10.0, 0.01], ["Al", 8.01, -8.01, 0.02], ["Al", 10.0, -6.0, 0.01], ["Al", 11.99, -4.0, 0.02], ["Al", 14.0, -2.01, 0.03], ["Al", 16.01, -0.01, 0.03], ["Al", 6.01, -12.02, 2.02], ["Al", 8.01, -10.02, 2.03], ["Al", 10.01, -8.01, 2.03], ["Al", 12.01, -6.01, 2.04], ["Al", 14.01, -4.01, 2.04], ["Al", 16.01, -2.01, 2.03], ["Al", 8.02, -12.03, 4.04], ["Al", 10.02, -10.02, 4.05], ["Al", 12.01, -8.02, 4.07], ["Al", 14.01, -6.01, 4.07], ["Al", 16.02, -4.02, 4.05], ["Al", 14.02, -8.03, 6.04], ["Al", 16.02, -6.01, 6.04], ["Al", 4.01, -4.01, -3.98], ["Al", 6.01, -2.01, -3.96], ["Al", 8.0, -0.01, -3.97], ["Al", 4.02, -6.01, -1.99], ["Al", 11.99, 1.99, -1.98], ["Al", 13.99, 4.0, -1.98], ["Al", 6.01, -6.0, 0.01], ["Al", 8.02, -3.98, -0.02], ["Al", 11.98, -0.02, 0.01], ["Al", 13.99, 1.99, 0.02], ["Al", 6.01, -8.01, 2.01], ["Al", 8.02, -6.0, 2.01], ["Al", 10.01, -4.0, 2.02], ["Al", 12.0, -2.01, 2.02], ["Al", 14.0, -0.01, 2.02], ["Al", 6.01, -10.01, 4.02], ["Al", 8.02, -8.01, 4.02], ["Al", 10.03, -6.02, 4.04], ["Al", 12.02, -4.02, 4.05], ["Al", 14.02, -2.02, 4.03], ["Al", 16.02, -0.01, 4.04], ["Al", 6.02, -12.02, 6.02], ["Al", 8.02, -10.02, 6.03], ["Al", 16.03, -2.03, 6.04], ["Al", 12.02, -8.01, 8.02], ["Al", 14.02, -6.01, 8.02], ["Al", 16.02, -4.02, 8.04], ["Al", 2.0, -4.0, -1.99], ["Al", 4.0, -2.01, -1.99], ["Al", 6.0, 0.0, -1.99], ["Al", 4.02, -4.0, 0.0], ["Al", 6.02, -2.01, -0.02], ["Al", 8.03, -0.03, -0.02], ["Al", 9.99, 2.0, -0.01], ["Al", 4.01, -6.01, 2.01], ["Al", 6.02, -4.0, 2.01], ["Al", 8.02, -2.01, 2.0], ["Al", 10.01, -0.01, 2.01], ["Al", 12.0, 2.0, 2.01], ["Al", 4.02, -8.01, 4.02], ["Al", 6.02, -6.01, 4.01], ["Al", 8.02, -4.01, 4.01], ["Al", 10.01, -2.01, 4.02], ["Al", 12.01, -0.01, 4.02], ["Al", 6.01, -8.02, 6.02], ["Al", 8.02, -6.03, 6.02], ["Al", 10.02, -4.02, 6.03], ["Al", 12.03, -2.02, 6.03], ["Al", 6.02, -10.02, 8.02], ["Al", 8.03, -8.02, 8.02], ["Al", 10.03, -6.03, 8.02], ["Al", 2.0, -2.0, 0.01], ["Al", 4.0, 0.0, 0.01], ["Al", 6.01, 2.0, 0.01], ["Al", 2.01, -4.0, 2.01], ["Al", 4.01, -2.01, 2.01], ["Al", 6.01, -0.01, 2.0], ["Al", 4.0, -4.0, 4.02], ["Al", 4.01, -6.0, 6.02], ["Al", 4.02, -8.02, 8.02], ["Al", 22.0, -12.01, -1.94], ["Zn", 16.01, -14.01, -1.96], ["Zn", 20.0, -10.0, -1.96], ["Zn", 16.01, -12.02, 0.04], ["Zn", 8.0, -5.99, -9.97], ["Zn", 5.99, -10.01, -7.98], ["Zn", 11.99, -4.0, -7.98], ["Zn", 6.0, -12.0, -5.97], ["Zn", 16.0, -6.02, -1.97], ["Zn", 10.02, -14.02, 0.04], ["Zn", 5.99, -8.01, -6.0], ["Zn", 8.01, -10.0, -1.98], ["Zn", 14.02, -10.02, 4.05], ["Zn", 5.99, -6.02, -3.99], ["Zn", 9.99, -3.97, -1.97], ["Zn", 18.02, -4.02, 6.04], ["Zn", 2.01, -4.0, -6.0], ["Zn", 6.01, -4.02, -2.0], ["Zn", 8.01, -2.0, -1.98], ["Zn", 10.0, -0.02, -1.99], ["Zn", 4.01, -8.0, 0.01], ["Zn", 10.0, -2.0, 0.0], ["Zn", 10.01, -8.02, 6.03], ["Zn", 12.01, -6.02, 6.04], ["Zn", 14.02, -4.02, 6.03], ["Zn", 11.98, 3.99, 0.02]]}, "run_times": ["relaxations with the learned potential PET-MAD, and not DFT, 4 runs (208 atoms): 44 to 49 s each on 4 vCPUs (AMD EPYC).", "PBEsol relaxation, in VASP, 4 runs (208 atoms): 243 to 661 s each on 32 vCPUs (AMD EPYC, Intel Xeon).", "r²SCAN single point with optical matrix elements, in VASP, 6 runs (208 atoms): 614 to 2,004 s each on 32 vCPUs (AMD EPYC, Intel Xeon).", "PBEsol single point with optical matrix elements, in VASP, 6 runs (208 atoms): 307 to 1,068 s each on 32 vCPUs (AMD EPYC, Intel Xeon).", "LDA single point with optical matrix elements, in VASP, 6 runs (208 atoms): 200 to 1,196 s each on 32 vCPUs (AMD EPYC, Intel Xeon)."]}